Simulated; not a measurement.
{"formula": "SrLaGe", "space_group": "Pnma", "property": "magnetic ground state among collinear orders", "method": {"name": "r²SCAN", "program": "dft", "known_error": "On metals with no moment on V to Ni or in an f shell in our tests, it told rightly whether a magnet has a net moment or is an antiferromagnet in 4 of 7, gave moments to 7 of 18 that have no magnetic order, and made weak magnets' moments several times too large. Its competing phases and elements may have used any of our builds. Put on one zero, their energies agreed within 0.13 meV per atom in nine of ten, but about one magnetic run in fifty ended in another state."}, "notes": ["The moments are spins alone, and a site's is that within a sphere whose radius is about 0.4 of its atom's shortest bond.", "The polarisation is averaged over about 0.1 eV.", "r²SCAN can give a metal moments that are too large, or that the real one lacks, and can choose the wrong order."], "caution": "Some of these results are doubtful; see the notes after them.", "structure": {"cell": {"a": 8.261, "b": 4.884, "c": 9.642}, "sites": [["Sr", "4c", 0.0344, 0.25, 0.1745], ["La", "4c", 0.14, 0.25, 0.5645], ["Ge", "4c", 0.2531, 0.25, 0.8764]], "relaxed_in": "r²SCAN", "starting_structure": "a calculated one from the Alexandria database"}, "values": {"magnetic_order": "ferromagnetic", "kind_of_order_is_decided_in_this_method": true, "net_moment_μB_per_formula_unit": 0.99, "magnetisation_T": 0.12, "site_moments_μB": {"Sr": 0.09, "La": 0.34, "Ge": -0.03}, "spin_polarisation_at_fermi_level_percent": 86, "list_of_orders": [{"order": "parallel spins", "energy_meV_per_magnetic_atom": 0}, {"order": "spins opposed in none of the La–La pairs at 3.59 Å, half at 5.46 Å and half at 7.33 Å", "energy_meV_per_magnetic_atom": 13.2}, {"order": "spins opposed in none of the La–La pairs at 3.59 Å, all at 5.46 Å and all at 7.33 Å", "energy_meV_per_magnetic_atom": 33}, {"order": "parallel spins (0.1 μB on La)", "energy_meV_per_magnetic_atom": 50}]}, "ground_state": {"method": "r²SCAN", "program": "dft", "energy_above_hull_meV_per_atom": 87}, "notes_on_the_results": {"notes": ["By their coarse meshes of k-points, the list's energies can be several meV off.", "This is the lowest state found from 13 collinear starts. The list's distances and energies, per La, are from rougher runs with fewer k-points, on the structure relaxed from parallel spins. With the two compared states relaxed and with the full k-points, the best other state lies 12.1 meV per La higher. The list leaves out further states, from +54 up.", "It isn't a half-metal: the minority spin has a gap of 0.36 eV, but the Fermi level lies 0.15 eV above it."]}}